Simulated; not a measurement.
{"formula": "RhP2", "space_group": "P2_1/c", "property": "point defect", "of": {"defect": "Ge on P's site", "site": ["P", "4e", 0.3398, 0.6198, 0.1335]}, "method": {"name": "r²SCAN supercell at one k-point, searched from several starting structures in PBEsol, corrected for its size, and set against HSE06's band edges", "program": "VASP 6.6.1, with our DFT code for the band edges and the permittivity, and pydefect 0.10.1 for the correction", "known_error": "Twenty-four acceptors' levels were 0.26 eV from measured ones on average, and mostly too deep; formation energies were 0.5 eV off for Schottky and Frenkel pairs, nearly all in halides, and a like calculation of neutral oxygen vacancies was 0.8 eV off."}, "notes": ["This method can miss carriers that trap themselves on low-spin Co in its oxides, so it may miss one on Rh here, and a shallow level may in truth be deep.", "Only the nearest neighbours are listed, so longer bonds may be left out."], "caution": "The crystal's structure or ground state is in some doubt; see the notes after the results.", "structure": {"cell": {"a": 5.766, "b": 5.81, "c": 5.858, "beta": 112.47}, "sites": [["Rh", "4e", 0.2278, 0.0016, 0.2105], ["P", "4e", 0.1656, 0.1226, 0.813], ["P", "4e", 0.3398, 0.6198, 0.1335]], "relaxed_in": "r²SCAN", "starting_structure": "a calculated one from the Materials Project"}, "values": {"host_band_gap_eV": 0.82, "stable_charges": [0, -1], "transition_levels": [{"charges": "0/-1", "above_valence_band_eV": 0.01, "below_conduction_band_eV": 0.81, "kind": "shallow acceptor"}], "formation_energy_with_fermi_level_at_valence_band_top_eV": {"0": 0.84, "-1": 0.85}, "formation_energy_with_fermi_level_in_mid_gap_eV": 0.44, "growth_for_these_energies": {"favours_the_defect": "most", "chemical_potentials_from_elements_at_0_K_eV": {"Ge": 0.0, "P": -0.53}, "in_equilibrium_with": ["elemental Ge", "solid Rh₄Ge₃P from our own calculations"]}}, "ground_state": {"method": "r²SCAN", "program": "our DFT code", "energy_above_hull_meV_per_atom": 0, "magnetic_order": "none"}, "notes_on_the_results": {"notes": ["Charges from +1 to −1 were calculated, in a supercell of 72 atoms whose images lie 10.9 Å apart. There, at one mean-value k-point, away from Γ, VASP relaxed seven defect structures with PBEsol, and then, with r²SCAN, the best at each charge that the defect held. A relaxation stops, often at its first step in the second functional, once it is predicted to gain under 4 meV more in the first or 8 meV in the second, and that gain is counted. One that runs out of steps may have up to 50 meV left. The size correction (after Kumagai and Oba) uses a static permittivity of 24 to 27 by axis. Of two sites it is on the one that is lowest at a charge of −1, by 0.07 eV in PBEsol. Its other charges were started only there, and on another site its levels may differ.", "Aligned by the mean electrostatic potential, HSE06's valence-band top lies 0.26 eV below r²SCAN's, and its conduction-band bottom 0.09 eV above r²SCAN's, whose gap is 0.47 eV with the supercell's settings. Unless it is said below, a deep level stays put while those edges move, so its depth changes by that edge's shift.", "The level (0/−1) is shallow: no deeper state of its hole was found by a search that began in PBEsol, and a hydrogen-like model with a calculated band mass of 0.39 free-electron masses binds it by under 0.01 eV.", "At a charge of −1, it has 1 P at 2.32 Å and 3 Rh at 2.44 to 2.50 Å, where P had 1 P at 2.22 Å and 3 Rh at 2.41 Å.", "The remaining notes are on the crystal's structure and ground state.", "In r²SCAN, a gap as narrow as this crystal's is often half the real one, or less."]}, "run_times": {"this_property": ["Our DFT code, r²SCAN single point (12 atoms, 48 k-points): 8 s on 4 vCPUs (AMD EPYC).", "Our DFT code, HSE06 single point with band energies (12 atoms, 90 k-points, bands at 7 k-points): 2.0 min on 16 vCPUs (AMD EPYC).", "Our DFT code, r²SCAN single point with band energies (12 atoms, 5×5×5 k-mesh, bands at 4 k-points): 10 s on 4 vCPUs (AMD EPYC).", "Our DFT code, r²SCAN DFPT Γ-point phonons, permittivity and Born charges with their ground state (12 atoms, 128 k-points, 520-point k-mesh for the density and further k-points of its own for the field's response): 2.2 min on 16 vCPUs (AMD EPYC).", "pydefect, finite-size charge corrections, 6 runs: 3 to 4 s each on 4 vCPUs (AMD EPYC), summing to 19 s.", "Its runs, timed or not, include those on the perfect crystal, and any on an element, but not those behind its hull of competing phases."]}}